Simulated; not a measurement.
{"material": "amorphous Ta₀.₆B₀.₄O₂.₁ on 4H-SiC", "family": "amorphous insulators on GaN and silicon carbide", "design": {"channel": "4H-SiC", "host": "Ta", "guest": "B", "share": 0.4, "nitrogen": 0}, "what": "one cell of amorphous Ta₀.₆B₀.₄O₂.₁", "formula": "Ta20B14O71", "method": "Quenched from the melt with the learned potential PET-MAD, which also gave the vibrations, and relaxed with its cell in r²SCAN (our DFT code). The gap with vibrations is from one snapshot, so its difference from the gap at rest is noisy. A gap is at Γ. It passes over one filled level for every 20 anions, and up to as many empty ones that are spread over fewer than ten atoms. The optical permittivity is from r²SCAN in VASP.", "check_against_measurements": {"summary": "Barriers for holes were compared with 18 photoemission values from three groups, mostly of simple oxides on GaN. A change of insulator within one group's values was 0.63 eV off, against 1.03 eV for predicting no change, but among the metal oxides alone it was hardly better than predicting no change. Barriers for electrons failed the same check (1.6 eV off, no better than no change), and oxynitrides, the interface's own dipole and the other properties are unchecked.", "properties": {"barrier for holes": {"bar": "missed, with an error in a change of 0.63 eV, where 0.5 was allowed and predicting no change gives 1.03", "least_change_taken_as_resolved": "0.65 eV"}}, "failed": {"barrier for electrons": "an error in a change of 1.63 eV, against a bar of 0.50 and 1.60 for predicting no change"}}, "known_limit": "Against 12 measured cases on GaN and SiC, ten of this method's conduction edges were within about 0.8 eV, as often high as low. MgO's was about 3 eV too low, and that of an oxide of Al and Ti 1.5 eV too high. So a change in the barrier for electrons between insulators was no better than predicting none.", "caveats": ["By our own rule, a cell is partly crystallised if its cations' strongest Bragg peak is over half a perfect crystal's. Glassy ones have 0.15 to 0.4 of it, and some lie between.", "The hybrid's gaps of these glasses can miss those of real films by about 2 eV either way. Silica's is 9.9 eV against a measured 8.9 (Afanas'ev and Stesmans, 2000), and MgO's barriers on GaN are 2.3 eV for holes and 0.1 for electrons, against a measured 1.2 and 2.8 (Supardan and colleagues, 2019)."], "quench_ps": 13.8, "partly_crystallised": false, "density_g_cm3": 4.899, "optical_permittivity_zz": 3.096, "gap_ev": {"r2scan": 4.229, "hse06": 5.318, "dielectric_dependent_pbe0": 6.785, "dielectric_dependent_pbe0_with_vibrations": 6.525}, "cations": {"B": {"anions_around": 2.929, "median_bond_angstrom": 1.366}, "Ta": {"anions_around": 5.3, "median_bond_angstrom": 1.93}}, "largest_force_left_ev_angstrom": 0.063, "structure_from_learned_potential": {"lattice_angstrom": [[11.826, 0.0, 0.0], [0.0, 11.826, 0.0], [0.0, 0.0, 11.826]], "sites_fractional": [["Ta", 0.6709, 0.4226, 0.8048], ["O", 0.6839, 0.2184, 0.1225], ["Ta", 0.0251, 0.6267, 0.6351], ["Ta", 0.1447, 0.925, 0.5636], ["B", 0.8359, 0.7184, 0.7182], ["O", 0.683, 0.6393, 0.0241], ["O", 0.2697, 0.9064, 0.998], ["Ta", 0.7163, 0.8951, 0.8698], ["O", 0.6593, 0.0144, 0.2005], ["O", 0.5773, 0.7044, 0.5223], ["Ta", 0.0835, 0.662, 0.1316], ["O", 0.6929, 0.8218, 0.2495], ["O", 0.8452, 0.3501, 0.3386], ["O", 0.2398, 0.977, 0.3204], ["O", 0.3, 0.8866, 0.5451], ["O", 0.0249, 0.2682, 0.9376], ["O", 0.9534, 0.4876, 0.68], ["B", 0.4464, 0.8445, 0.2945], ["O", 0.7904, 0.5938, 0.2077], ["O", 0.1972, 0.3745, 0.955], ["O", 0.989, 0.1821, 0.2937], ["Ta", 0.5556, 0.3141, 0.0841], ["O", 0.8521, 0.9519, 0.3762], ["B", 0.8844, 0.3956, 0.6618], ["B", 0.2364, 0.2781, 0.7229], ["O", 0.3391, 0.2981, 0.7738], ["Ta", 0.3046, 0.6804, 0.7625], ["O", 0.6004, 0.8275, 0.9461], ["O", 0.7944, 0.5021, 0.8867], ["O", 0.2402, 0.2363, 0.615], ["O", 0.0795, 0.7713, 0.9995], ["O", 0.6473, 0.492, 0.6463], ["O", 0.5346, 0.9156, 0.3238], ["O", 0.8718, 0.1193, 0.4805], ["B", 0.085, 0.1867, 0.2306], ["O", 0.5771, 0.5566, 0.8354], ["O", 0.6028, 0.4148, 0.2088], ["Ta", 0.748, 0.4535, 0.2605], ["B", 0.1219, 0.3133, 0.8937], ["O", 0.6283, 0.3836, 0.9647], ["O", 0.0387, 0.6065, 0.2779], ["O", 0.8639, 0.8834, 0.9317], ["B", 0.5649, 0.9897, 0.684], ["B", 0.1785, 0.2044, 0.5244], ["O", 0.7076, 0.0386, 0.9585], ["Ta", 0.4371, 0.8012, 0.533], ["O", 0.4681, 0.2126, 0.2021], ["O", 0.9706, 0.5818, 0.0401], ["B", 0.9167, 0.0174, 0.4447], ["O", 0.3322, 0.0667, 0.1312], ["O", 0.8661, 0.9588, 0.1471], ["O", 0.4363, 0.7324, 0.8332], ["O", 0.9076, 0.7271, 0.3719], ["Ta", 0.8175, 0.5453, 0.0363], ["Ta", 0.2145, 0.9645, 0.8591], ["O", 0.0145, 0.5928, 0.4761], ["O", 0.9495, 0.7752, 0.1565], ["O", 0.406, 0.3845, 0.0658], ["O", 0.3743, 0.6825, 0.6169], ["O", 0.8927, 0.3425, 0.5598], ["Ta", 0.9939, 0.8995, 0.0319], ["O", 0.0954, 0.9686, 0.1389], ["O", 0.4302, 0.6039, 0.0302], ["O", 0.1874, 0.168, 0.2833], ["Ta", 0.3046, 0.487, 0.0037], ["B", 0.2122, 0.0813, 0.3558], ["O", 0.1374, 0.2921, 0.7792], ["O", 0.5693, 0.2984, 0.7749], ["O", 0.9035, 0.1599, 0.0522], ["O", 0.8019, 0.3578, 0.7328], ["O", 0.5025, 0.0815, 0.7122], ["Ta", 0.849, 0.8357, 0.2672], ["O", 0.3019, 0.551, 0.8566], ["B", 0.6279, 0.9217, 0.2556], ["B", 0.9878, 0.6416, 0.3754], ["O", 0.8178, 0.6715, 0.6087], ["B", 0.0031, 0.2178, 0.0392], ["O", 0.3996, 0.8486, 0.1922], ["Ta", 0.2495, 0.9135, 0.1606], ["O", 0.0219, 0.9853, 0.4751], ["O", 0.1878, 0.7695, 0.1949], ["O", 0.7124, 0.5239, 0.4109], ["Ta", 0.7647, 0.0873, 0.094], ["O", 0.0714, 0.9946, 0.9192], ["O", 0.3172, 0.0823, 0.8444], ["Ta", 0.9361, 0.2564, 0.4322], ["O", 0.2035, 0.5571, 0.1012], ["O", 0.2283, 0.8151, 0.7897], ["O", 0.167, 0.6032, 0.6894], ["O", 0.945, 0.7128, 0.7507], ["O", 0.525, 0.9135, 0.6059], ["O", 0.749, 0.7624, 0.7759], ["O", 0.495, 0.1979, 0.9675], ["B", 0.3995, 0.1398, 0.1665], ["O", 0.0907, 0.2645, 0.4826], ["O", 0.8135, 0.4074, 0.1139], ["Ta", 0.4524, 0.1931, 0.8175], ["O", 0.0854, 0.2211, 0.1207], ["O", 0.4082, 0.7745, 0.3789], ["O", 0.144, 0.9963, 0.6993], ["Ta", 0.5448, 0.6651, 0.9438], ["O", 0.2121, 0.1012, 0.4737], ["O", 0.0807, 0.7861, 0.5828], ["Ta", 0.6882, 0.5988, 0.5446], ["O", 0.6658, 0.9716, 0.7375]]}, "structure_after_r2scan": {"lattice_angstrom": [[12.033, -0.331, -0.405], [-0.331, 11.592, 0.159], [-0.405, 0.159, 11.948]], "sites_fractional": [["Ta", 0.6723, 0.4165, 0.8014], ["O", 0.6926, 0.2086, 0.1156], ["Ta", 0.0233, 0.6184, 0.6245], ["Ta", 0.1424, 0.9259, 0.5646], ["B", 0.8272, 0.7308, 0.6855], ["O", 0.7032, 0.6431, 0.011], ["O", 0.2707, 0.9281, 0.0196], ["Ta", 0.7278, 0.9038, 0.8491], ["O", 0.6682, 0.9937, 0.1906], ["O", 0.5378, 0.6867, 0.5324], ["Ta", 0.1059, 0.6625, 0.1284], ["O", 0.6978, 0.7954, 0.2333], ["O", 0.8315, 0.3637, 0.3557], ["O", 0.217, 0.9965, 0.3347], ["O", 0.2964, 0.8987, 0.559], ["O", 0.0274, 0.2602, 0.9436], ["O", 0.928, 0.4831, 0.6563], ["B", 0.4558, 0.8766, 0.3099], ["O", 0.8114, 0.6154, 0.2116], ["O", 0.2021, 0.3692, 0.9707], ["O", 0.9803, 0.2143, 0.2985], ["Ta", 0.568, 0.3035, 0.0803], ["O", 0.859, 0.9214, 0.3517], ["B", 0.8656, 0.3802, 0.6582], ["B", 0.2328, 0.2812, 0.7394], ["O", 0.3374, 0.2983, 0.791], ["Ta", 0.2977, 0.6701, 0.7644], ["O", 0.6133, 0.8265, 0.9177], ["O", 0.8029, 0.494, 0.8911], ["O", 0.2294, 0.2458, 0.6306], ["O", 0.0884, 0.7769, 0.9991], ["O", 0.6526, 0.4842, 0.6391], ["O", 0.5681, 0.8862, 0.3292], ["O", 0.8564, 0.0965, 0.4488], ["B", 0.0772, 0.2181, 0.2465], ["O", 0.5924, 0.556, 0.8212], ["O", 0.614, 0.4121, 0.2022], ["Ta", 0.7497, 0.47, 0.2665], ["B", 0.1245, 0.3084, 0.9052], ["O", 0.6316, 0.3793, 0.9605], ["O", 0.0684, 0.603, 0.2749], ["O", 0.8731, 0.888, 0.9155], ["B", 0.5612, 0.9955, 0.6854], ["B", 0.1608, 0.2083, 0.5438], ["O", 0.7181, 0.0367, 0.9512], ["Ta", 0.4195, 0.8028, 0.5434], ["O", 0.4875, 0.1977, 0.1995], ["O", 0.9868, 0.5732, 0.0443], ["B", 0.9089, 0.995, 0.4274], ["O", 0.295, 0.1158, 0.1439], ["O", 0.8627, 0.9337, 0.131], ["O", 0.4439, 0.7178, 0.8142], ["O", 0.9452, 0.7199, 0.3653], ["Ta", 0.8309, 0.5478, 0.034], ["Ta", 0.2111, 0.9531, 0.8708], ["O", 0.0356, 0.5752, 0.4703], ["O", 0.9678, 0.7665, 0.1468], ["O", 0.4197, 0.3765, 0.0646], ["O", 0.3351, 0.68, 0.6124], ["O", 0.8709, 0.306, 0.5723], ["Ta", 0.9952, 0.8986, 0.0298], ["O", 0.0898, 0.9831, 0.1374], ["O", 0.4546, 0.6008, 0.0191], ["O", 0.174, 0.1953, 0.3089], ["Ta", 0.3187, 0.4832, 0.0086], ["B", 0.1948, 0.0991, 0.3736], ["O", 0.1381, 0.291, 0.7928], ["O", 0.5612, 0.2953, 0.7724], ["O", 0.9101, 0.1543, 0.0638], ["O", 0.7933, 0.3476, 0.7378], ["O", 0.4916, 0.0723, 0.72], ["Ta", 0.8563, 0.7968, 0.2481], ["O", 0.308, 0.5359, 0.8578], ["B", 0.645, 0.8954, 0.2491], ["B", 0.0178, 0.6326, 0.3691], ["O", 0.7866, 0.6929, 0.5785], ["B", 0.0051, 0.2225, 0.0497], ["O", 0.4004, 0.9249, 0.2218], ["Ta", 0.242, 0.9418, 0.1762], ["O", 0.0085, 0.977, 0.4823], ["O", 0.2007, 0.7848, 0.2006], ["O", 0.6862, 0.5417, 0.3943], ["Ta", 0.7699, 0.075, 0.0926], ["O", 0.0754, 0.9952, 0.9181], ["O", 0.3126, 0.0739, 0.8409], ["Ta", 0.9176, 0.2481, 0.4381], ["O", 0.2282, 0.5712, 0.0947], ["O", 0.2357, 0.8006, 0.8151], ["O", 0.149, 0.5867, 0.7089], ["O", 0.9348, 0.7121, 0.7144], ["O", 0.5231, 0.9116, 0.6105], ["O", 0.7556, 0.7802, 0.7493], ["O", 0.4976, 0.1867, 0.967], ["B", 0.3915, 0.1557, 0.171], ["O", 0.0669, 0.2582, 0.5059], ["O", 0.8135, 0.4194, 0.1267], ["Ta", 0.4457, 0.1852, 0.8195], ["O", 0.081, 0.2492, 0.1365], ["O", 0.3978, 0.8119, 0.3886], ["O", 0.1388, 0.9773, 0.7048], ["Ta", 0.5611, 0.6616, 0.9266], ["O", 0.1955, 0.1088, 0.4917], ["O", 0.0918, 0.7736, 0.5768], ["Ta", 0.6603, 0.5996, 0.5337], ["O", 0.6704, 0.9962, 0.7268]]}, "run_times": ["r²SCAN and HSE06 on the channel's crystal in our DFT code (8 atoms): 8 s on 16 vCPUs (Intel Xeon).", "melt, quench and vibrations of the glass with PET-MAD, 6 runs (105 atoms): 1,685 to 2,879 s each on 4 vCPUs (AMD EPYC).", "r²SCAN relaxation of the glass in our DFT code, 6 runs (105 atoms): 260 to 585 s each on 16 vCPUs (AMD EPYC, Intel Xeon).", "levels of the glass in our DFT code, once with HSE06 and twice with dielectric-dependent PBE0, 6 runs (105 atoms): 234 to 442 s each on 16 vCPUs (AMD EPYC).", "melt and quench of the insulator on the channel with PET-MAD, 10 runs (279 atoms): 723 to 2,339 s each on 16 vCPUs (AMD EPYC, Intel Xeon).", "r²SCAN relaxation of the stack in our DFT code, 10 runs (375 atoms): 193 to 416 s each on 16 vCPUs (AMD EPYC, Intel Xeon)."]}